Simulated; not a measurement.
{"formula": "Fe2Nb2O7", "space_group": "C2/m", "property": "relaxed structure and formation energy", "method": {"name": "r²SCAN+U (U = 2.5 eV on Fe)", "program": "dft", "known_error": "On oxides and halides with a U in our tests, it missed measured formation enthalpies by 0.03 eV per atom and volumes by 1% on average. Its competing phases and elements may have used any of our builds. Put on one zero, their energies agreed within 0.13 meV per atom in nine of ten, but about one magnetic run in fifty ended in another state."}, "notes": ["A learned potential took the relaxation's first steps, and DFT finished it. No distortion of lower symmetry was looked for, except any that an order of spins or orbitals brings, so the crystal may be unstable against one.", "The hull is built from a list of measured and predicted phases of these elements, in the same method. Most of those were relaxed by a learned potential and then loosely by DFT, which in a few left the potential's cell as it was.", "The energies of the metals with a U, and of O₂, F₂ and Cl₂, each have a shift that is fitted to measured formation enthalpies.", "A label such as O1 counts that element's sites, in the structure's order.", "The formation energy is relative to Fe's fitted energy, bcc Nb and O₂'s fitted energy.", "Our list of phases has no other structure of this formula, so none was compared.", "Its gap is called direct or indirect in the zone of the magnetic cell, which is twice as large as the crystal's primitive cell and folds its bands.", "In our tests on oxides, the gap in r²SCAN with a U missed measured ones by 0.5 eV on average, and was about as often too wide as too narrow.", "r²SCAN+U can choose the wrong magnetic order, or give one to a crystal that really has none."], "caution": "Some of these results are doubtful; see the notes after them.", "structure": {"cell": {"a": 6.61, "b": 8.908, "c": 5.254, "beta": 100.19}, "sites": [["Fe", "4g", 0, 0.3086, 0], ["Nb", "4i", 0.2572, 0, 0.3918], ["O", "2c", 0, 0, 0.5], ["O", "4i", 0.4336, 0, 0.7234], ["O", "8j", 0.2322, 0.1737, 0.1992]], "relaxed_in": "r²SCAN+U (U = 2.5 eV on Fe)", "before_relaxation": {"source": "a calculated one from the Open Quantum Materials Database", "space_group": "C2/m", "cell": {"a": 6.643, "b": 8.952, "c": 5.265, "beta": 100.63}, "sites": [["Fe", "4g", 0, 0.3104, 0], ["Nb", "4i", 0.2567, 0, 0.39], ["O", "2c", 0, 0, 0.5], ["O", "4i", 0.4341, 0, 0.7279], ["O", "8j", 0.2296, 0.1752, 0.1963]]}}, "values": {"formation_energy_eV_per_atom": -2.424, "energy_above_hull_meV_per_atom": 62, "band_gap_eV": 1.9, "gap_is_direct": false, "least_direct_gap_eV": 1.92, "density_g_per_cm3": 4.47, "volume_Å3_per_atom": 13.84, "magnetic_order": "antiferromagnetic", "kind_of_order_is_decided_in_this_method": true, "net_moment_μB_per_formula_unit": 0.0, "dimensions_of_bonding": 3, "is_polar": false, "nearest_neighbours_Å": {"Nb–O": 1.84, "Fe–O": 2.08}, "neighbours": {"Fe": "6 O (2 at 2.08, 2 at 2.22 and 2 at 2.23 Å)", "Nb": "5 O (4 at 1.84 to 1.92 and 1 at 2.23 Å) [NbO₅ trigonal bipyramid]", "O1": "2 Nb at 1.89 Å (180° apart)", "O2": "2 Nb at 1.92 and 2.23 Å and 2 Fe at 2.23 Å", "O3": "1 Nb at 1.84 Å and 2 Fe at 2.08 and 2.22 Å"}, "shortest_distances_of_other_pairs_Å": {"Nb–Nb": 3.21, "Fe–Nb": 3.3, "Fe–Fe": 3.41}, "lowest_mixture_of_other_formulas": [{"formula": "FeNb2O6", "space_group": "Pbcn", "share_of_atoms": 0.818, "formation_energy_eV_per_atom": -2.718, "structure_is_from": "the Materials Project"}, {"formula": "Fe3O4", "space_group": "Imma", "share_of_atoms": 0.159, "formation_energy_eV_per_atom": -1.65, "structure_is_from": "the Materials Project"}, {"formula": "Fe", "share_of_atoms": 0.023}], "energy_above_that_mixture_meV_per_atom": 62}, "notes_on_the_results": {"notes": ["Through its 6 O, Fe shares edges with 3 Fe and 2 Nb, and corners with 4 Nb. Through its 5 O, Nb shares edges with 2 Fe and 1 Nb, and corners with 4 Fe and 1 Nb (Nb–O–Nb 180°).", "The lowest calculated mixture of competing phases rests on the fitted energy of Fe, with which that metal's compounds are usually off by 0.1 eV for each of its atoms, and seldom by over 0.3. Alloys and other metal-rich compounds of Fe are left out in r²SCAN+U, and one of them might lower the mixture.", "Occupations of the d shells' natural orbitals, out of 1 for each spin, with U = 2.5 eV on Fe: Fe, majority 1.00 × 2, 0.99 × 3 and minority 0.99, 0.09, 0.08, 0.04, 0.03.", "The electrons with a U may settle in several states, and this is the lowest that a search found in this cell."]}, "run_times": {"relaxation_and_ground_state": ["The learned potential PET-OMat, first guess at the structure, which DFT may not use (11 atoms): 11 s on 4 vCPUs (AMD EPYC).", "r²SCAN+U single point, 14 runs: from 7 s (11 atoms, 64 k-points, light settings) to 27 s (22 atoms, 32 k-points, spin-polarised, light settings) on 4 vCPUs (AMD EPYC), summing to 4.3 min.", "r²SCAN+U single point, 6 runs (spin-polarised): from 12 s (22 atoms, 32 k-points, light settings) to 17 s (22 atoms, 144 k-points) on 16 vCPUs (AMD EPYC), summing to 83 s.", "r²SCAN+U search for the lowest filling of the orbitals, 2 runs (spin-polarised, light settings): 20 s (22 atoms, 12 k-points) and 2.2 min (11 atoms, 3×3×3 k-mesh) on 4 vCPUs (AMD EPYC).", "r²SCAN+U relaxation (11 atoms, 64 k-points, spin-polarised, 8 steps): 18 s on 16 vCPUs (AMD EPYC).", "r²SCAN+U single point with band energies, 2 runs (22 atoms, 144 k-points, spin-polarised): 19 s (bands at 22 k-points) and 23 s (bands at 89 k-points) on 16 vCPUs (AMD EPYC).", "Together these used 66 vCPU-minutes."]}}